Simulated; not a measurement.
{"formula": "NaBiF4", "space_group": "P4/mmm", "property": "effective masses", "method": {"name": "r²SCAN without spin–orbit coupling or phonons, as the bare bands' conductivity masses, averaged over each edge's carriers at 300 K", "program": "The DFT code and BoltzTraP2 26.3.1"}, "notes": ["A carrier's mass is the harmonic mean over directions.", "The distance to the next band is the least at one k-point, among the states within 0.1 eV of the edge.", "Spin–orbit coupling on its heavy atoms can change the masses markedly.", "The remaining notes are on the crystal's structure and ground state.", "Without spin–orbit coupling, the gap in r²SCAN of a compound of Pb, Bi or Po can be far wider than the real one, as it is in PbTe and Bi₂Te₃.", "With spin–orbit coupling a gap in r²SCAN is usually too narrow, so it needn't be nearer the real one than the gap without."], "caution": "Some of these results are doubtful; see the notes after them.", "values": {"electron_mass_mₑ": 0.52, "electron_masses_by_direction_mₑ": {"in the ab plane": 0.45, "along c": 0.77}, "electron_density_of_states_mass_mₑ": 0.53, "effective_density_of_conduction_states_at_300_K_per_cm3": 9.7e+18, "conduction_bottom_at": "Z", "distance_to_the_next_conduction_band_eV": 3.16, "hole_mass_mₑ": 3.6, "hole_masses_by_direction_mₑ": {"in the ab plane": 4.0, "along c": 3.1}, "hole_density_of_states_mass_mₑ": 6.8, "effective_density_of_valence_states_at_300_K_per_cm3": 4.5e+20, "valence_top_at": "A", "distance_to_the_next_valence_band_eV": 1.17}, "structure": {"cell": {"a": 3.92, "c": 5.537}, "sites": [["Na", "1a", 0, 0, 0], ["Bi", "1d", 0.5, 0.5, 0.5], ["F", "4i", 0, 0.5, 0.2594]], "relaxed_in": "r²SCAN", "starting_structure": "a calculated one, made by putting other elements into a structure from the Materials Project or the Crystallography Open Database and relaxing it with the learned potential PET-OMat"}, "ground_state": {"method": "r²SCAN", "program": "dft", "energy_above_hull_meV_per_atom": 15, "magnetic_order": "none"}, "notes_on_the_results": {"notes": ["The remaining notes are on the crystal's structure and ground state.", "The crystal lies 15 meV per atom above another structure of this formula, one from our own calculations in space group P3."], "on_the_method": {"known_error": "We have no test on bands as narrow as its holes', whose masses depend strongly on the functional, and whose real carriers often hop as small polarons."}}, "run_times": {"this_property": ["r²SCAN single point with band energies, 6 runs (6 atoms, 96 k-points): from 3 s (bands at 75 k-points) to 8 s (bands at 320 k-points) on 4 vCPUs (AMD EPYC), summing to 28 s.", "BoltzTraP2, band interpolation and Boltzmann transport (6 atoms, 2 bands, 576 irreducible k-points): 29 s on 4 vCPUs (Intel Xeon).", "Together these used 3.8 vCPU-minutes."]}}